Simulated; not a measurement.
{"formula": "SrO2", "space_group": "Immm", "property": "phonon spectrum", "method": {"name": "harmonic phonons by finite displacements in r²SCAN", "program": "Our DFT code for the forces and phonopy 4.13 for the dynamical matrices, with our own scripts for the force constants, their interpolation and the sums", "known_error": "In our tests of r²SCAN, 11 of 136 crystals with a measured structure had an imaginary mode, and in 7 crystals whose lowest mode was at 20i to 73i cm⁻¹, VASP's lay within 9 cm⁻¹ of it. Those tests had phonopy's usual interpolation, and not this one, which hasn't been tested against measurement. It's least sure for the softest sound waves, which it can make too stiff or too soft, above all in layers, chains or molecules."}, "notes": ["The force constants are from frozen waves at 18 distinct wavevectors, on a superlattice that is at least 15 Å across.", "The LO–TO splitting is from Born charges and ε∞ found by perturbation theory in our DFT code with r²SCAN.", "The zone's boundary is listed only where a wave doubles the cell.", "A negative frequency is an imaginary one.", "Wavevectors q are in the reciprocal axes of the conventional cell.", "The remaining notes are on the crystal's structure and ground state.", "The gap in r²SCAN is typically 20 to 30% too narrow, by our tests."], "caution": "Some of these results are doubtful; see the notes after them.", "values": {"has_imaginary_modes": true, "most_imaginary_frequency_cm-1": -14, "most_imaginary_at": "q = (1/2, 0, 0)", "highest_frequency_cm-1": 883, "optical_frequencies_at_gamma_cm-1": [187, 220, 231, 259, 337, 881], "frequencies_at_zone_boundary_cm-1": {"q = (0, 1/2, 1/2)": [55, 114, 202, 213, 239, 254, 300, 335, 880], "q = (1/2, 0, 1/2)": [59, 128, 167, 177, 228, 235, 290, 364, 878], "q = (1/2, 1/2, 0)": [67, 109, 174, 219, 234, 256, 279, 325, 883], "q = (0, 0, 1)": [130, 131, 146, 146, 162, 267, 284, 308, 883]}, "dispersion_cm-1": {"(ζ, 0, 0)": {"ζ = 0": [0, 0, 0, 187, 220, 259, 337, 384, 881], "ζ = 1/4*": [-28, 66, 105, 183, 214, 266, 330, 368, 880], "ζ = 1/3*": [-33, 86, 133, 180, 210, 271, 325, 356, 880], "ζ = 1/2": [-14, 119, 170, 170, 203, 283, 312, 325, 879], "ζ = 3/4*": [91, 149, 151, 162, 179, 284, 292, 301, 881], "ζ = 1": [130, 131, 146, 146, 162, 267, 284, 308, 883]}, "(0, ζ, 0)": {"ζ = 0": [0, 0, 0, 220, 231, 259, 332, 337, 881], "ζ = 1/4*": [-22, 55, 89, 214, 242, 263, 320, 340, 882], "ζ = 1/3*": [-22, 73, 112, 209, 250, 264, 311, 340, 882], "ζ = 1/2": [26, 109, 143, 197, 262, 268, 283, 336, 881], "ζ = 3/4*": [87, 149, 151, 175, 206, 267, 278, 319, 882], "ζ = 1": [130, 131, 146, 146, 162, 267, 284, 308, 883]}, "(0, 0, ζ)": {"ζ = 0": [0, 0, 0, 187, 220, 231, 337, 430, 881], "ζ = 1/4*": [48, 57, 113, 184, 208, 237, 318, 415, 881], "ζ = 1/2": [91, 99, 164, 184, 185, 249, 286, 365, 882], "ζ = 3/4*": [122, 122, 149, 158, 186, 263, 280, 322, 882], "ζ = 1": [130, 131, 146, 146, 162, 267, 284, 308, 883]}}, "density_of_states": {"bin_width_cm-1": 50, "percent_of_modes": [2, 10, 12, 19, 17, 12, 14, 3, 0, 0, 0, 0, 0, 0, 0, 0, 0, 11], "percent_imaginary": 0.2}, "mean_frequency_cm-1": null, "zero_point_energy_meV_per_atom": null, "vibrational_entropy_J_per_K_mol_atoms": null, "isochoric_heat_capacity_J_per_K_mol_atoms": null}, "measured": ["Measured on SrO2 (I4/mmm): highest zone-centre phonon 865 cm⁻¹ (powder, Raman)."], "structure": {"cell": {"a": 4.235, "b": 4.402, "c": 4.895}, "sites": [["Sr", "2a", 0, 0, 0], ["O", "4h", 0, 0.17, 0.5]], "relaxed_in": "r²SCAN", "starting_structure": "a calculated one from the Alexandria database"}, "ground_state": {"method": "r²SCAN", "program": "our DFT code", "energy_above_hull_meV_per_atom": 23, "magnetic_order": "none"}, "notes_on_the_results": {"notes": ["For the interpolation, each force constant, apart from the dipoles' part, which is summed by Ewald's method, is shared among its pair's periodic images, with weights that fall as the seventh power of their distance, and the shares are then adjusted to meet Born and Huang's conditions of rotational invariance and zero stress. That leaves the modes at the superlattice's own wavevectors as they were calculated.", "There are imaginary modes at 1 of the 18 wavevectors that were calculated. The lowest calculated mode is 14i cm⁻¹ at q = (1/2, 0, 0). It has 55% of its kinetic energy on Sr and 45% on O. O moves furthest. So the crystal would probably distort at 0 K, unless zero-point motion prevents it. Heat can make such a structure stable, which harmonic phonons can't show. The interpolation between the waves goes down to 34i cm⁻¹, which may be its own error.", "The optical frequencies at Γ are without the shift of the longitudinal modes, which takes none above the highest.", "The sums over the modes don't count as values, since they need every mode to be real. With every imaginary mode, which is 0.2% of all, taken as a real one of the same size, the sums over the zone give a mean frequency of 282 cm⁻¹, a zero-point energy of 52.4 meV per atom, and at 298 K an entropy of 26.1 and a heat capacity of 20.9 J/(K·mol of atoms). The lowest gap in the spectrum runs from 430 to 878 cm⁻¹.", "The dispersion's lines are in the reciprocal axes of the conventional cell, and run from Γ up to the wave that doubles the primitive cell. A point with * is interpolated, which is least sure for the lowest branches, and can make a real mode imaginary, or an imaginary one real. At ζ = 0 the longitudinal modes have their shift for that direction. A mode with * that lies below the lowest calculated one may be the interpolation's own error. Here the interpolation may well make the lowest modes too soft.", "The remaining notes are on the crystal's structure and ground state.", "The crystal lies 23 meV per atom above another structure of this formula, one from OQMD in space group C2/c.", "Another structure of this formula, a measured one (COD 1010114) in space group I4/mmm, lies 13 meV per atom below the crystal."]}, "run_times": {"this_property": ["Our DFT code, r²SCAN single point, 60 runs: from 6 s (3 atoms, 8×8×8 k-mesh) to 25 s (12 atoms, 128 k-points) on 4 vCPUs (AMD EPYC), summing to 18 min.", "Our DFT code, r²SCAN DFPT permittivity and Born charges with their ground state (3 atoms, 7×7×7 k-mesh, further k-points of its own for the field's response): 14 s on 4 vCPUs (AMD EPYC).", "phonopy, phonon spectrum and thermal properties from given force constants (3 atoms): 4 s on 4 vCPUs (AMD EPYC).", "phonopy, phonon spectrum and thermal properties from given force constants (3 atoms): 7 s on 1 vCPU (Intel Xeon).", "phonopy, phonon density of states from given force constants (3 atoms): 3 s on 1 vCPU (Intel Xeon).", "phonopy, phonon dispersion from given force constants (3 atoms): 1 s on 1 vCPU (Intel Xeon).", "Together these used 75 vCPU-minutes."]}}